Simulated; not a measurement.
{"formula": "LiMgPO4", "space_group": "Pnma", "property": "electronic permittivity and Born charges", "method": {"name": "HSE06 perturbation theory, with the ions held, on the structure from r²SCAN", "program": "dft", "known_error": "In our tests of HSE06 on 19 crystals without moments, the electronic permittivity was typically 2% from the measured one, and at worst 35% too low."}, "notes": ["The indices and the reflectance, at normal incidence, hold well below the gap and above the vibrations, and the polarisability is by Clausius and Mossotti's relation. A single permittivity is a mean over directions, and the single index and the reflectance follow from the mean electronic permittivity. The principal indices are listed lowest first, and the birefringence is their spread.", "Tensors have x along a and y in the plane of a and b, and a Born tensor is that of the atom at its site's listed position, with a row for each direction of the field. An element's sites are numbered in the structure's order.", "The structure's stability wasn't tested in HSE06.", "The remaining notes are on the crystal's structure and ground state.", "The gap in r²SCAN is typically 20 to 30% too narrow, by our tests."], "values": {"electronic_permittivity": 2.55, "refractive_index": 1.6, "principal_refractive_indices": [1.589, 1.59, 1.608], "birefringence": 0.019, "reflectance_below_the_gap": 0.053, "electronic_polarisability_Å3_per_formula_unit": 5.66, "electronic_permittivity_tensor": [[2.52, 0, 0], [0, 2.53, 0], [0, 0, 2.58]], "born_charges_e": [{"site": "Li", "mean": 1.09, "tensor": [[0.93, -0.2, 0.06], [-0.17, 1.05, -0.11], [-0.02, 0, 1.3]]}, {"site": "Mg", "mean": 2.17, "tensor": [[2.35, 0, 0.06], [0, 2.14, 0], [-0.05, 0, 2.01]]}, {"site": "P", "mean": 3.24, "tensor": [[3.11, 0, 0.02], [0, 3.25, 0], [0.08, 0, 3.35]]}, {"site": "O1", "mean": -1.6, "tensor": [[-2.13, 0, -0.19], [0, -1.3, 0], [-0.11, 0, -1.36]]}, {"site": "O2", "mean": -1.62, "tensor": [[-1.27, 0, 0.1], [0, -1.23, 0], [0.15, 0, -2.35]]}, {"site": "O3", "mean": -1.64, "tensor": [[-1.5, 0.31, 0.22], [0.39, -1.95, -0.18], [0.22, -0.12, -1.47]]}]}, "structure": {"cell": {"a": 10.118, "b": 5.891, "c": 4.679}, "sites": [["Li", "4a", 0, 0, 0], ["Mg", "4c", 0.2226, 0.25, 0.4821], ["P", "4c", 0.4057, 0.25, 0.9165], ["O", "4c", 0.0478, 0.25, 0.7012], ["O", "4c", 0.3996, 0.25, 0.242], ["O", "8d", 0.1658, 0.5432, 0.2791]], "relaxed_in": "r²SCAN", "starting_structure": "a measured one from the Crystallography Open Database"}, "ground_state": {"method": "r²SCAN", "program": "dft", "energy_above_hull_meV_per_atom": 0, "magnetic_order": "none"}, "run_times": {"this_property": ["HSE06 single point (28 atoms, 12 k-points): 15 s on 16 vCPUs (AMD EPYC).", "HSE06 DFPT permittivity and Born charges with their ground state (28 atoms, 12 k-points, further k-points of its own for the field's response): 51 s on 16 vCPUs (AMD EPYC).", "Together these used 18 vCPU-minutes."]}}